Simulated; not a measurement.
{"formula": "ZnIn2Se2S2", "space_group": "P1", "property": "self-trapping of a carrier as a small polaron", "of": {"carrier": "electron"}, "method": {"name": "r²SCAN+rVV10 supercell at one k-point, searched from several distortions in PBEsol, with the carrier's self-interaction avoided by taking its energy from an orbital of the distorted, neutral cell and its forces from a run with a twentieth of it, and corrected for the cell's size", "program": "VASP 6.6.1, with our DFT code for the permittivities, and pydefect 0.10.1 for the correction", "known_error": "In 34 cases in oxides and halides, of which only three were free holes, it agreed with measurement on whether a carrier traps itself."}, "notes": ["A starting distortion around a single atom was calculated for In, and for no other element.", "The remaining notes are on the crystal's structure and ground state.", "The gap in r²SCAN+rVV10 is typically 20 to 30% too narrow, by our tests."], "values": {"trapping_energy_eV": 0.0}, "structure": {"cell": {"a": 5.554, "b": 5.603, "c": 6.878, "alpha": 113.34, "beta": 113.83, "gamma": 89.97}, "sites": [["Zn", "1a", 0, 0, 0], ["In", "1a", 0.5019, 0.4864, 0.0034], ["In", "1a", 0.7421, 0.2404, 0.5018], ["Se", "1a", 0.1322, 0.6447, 0.7328], ["Se", "1a", 0.9236, 0.8591, 0.2698], ["S", "1a", 0.3499, 0.3689, 0.2528], ["S", "1a", 0.6189, 0.0925, 0.7507]], "relaxed_in": "r²SCAN+rVV10", "starting_structure": "a calculated one from the Open Quantum Materials Database"}, "ground_state": {"method": "r²SCAN+rVV10", "program": "our DFT code", "energy_above_hull_meV_per_atom": 18, "magnetic_order": "none"}, "notes_on_the_results": {"notes": ["The supercell has 49 atoms, and its images lie 10.5 Å apart. In that cell, at one mean-value k-point, away from Γ, VASP relaxed three starting distortions with PBEsol, and then with r²SCAN+rVV10 the lowest that stayed localised. In r²SCAN+rVV10, at that k-point, the undistorted cell's lowest empty orbital is 36% on Se, 30% on In and 29% on S, counting only what lies within spheres about the atoms, which would miss much of it if it is s-like. The electron's level is the energy of the lowest empty orbital of the distorted, neutral cell.", "A localised electron is only metastable, and costs 0.79 eV more than a free one at the conduction-band bottom. So the trapping energy is given as 0. Its level lies 0.18 eV above that edge, and the distortion costs 0.61 eV.", "35% of its orbital is on one In, with 25% in all on two S and 22% in all on two Se nearby. The In's 2 bonds to S, of 2.48 Å, lengthen by 0.17 Å, and its 2 bonds to Se, of 2.60 Å, lengthen by 0.16 Å.", "These energies already include pydefect's correction for the cell's small size, mostly for the ions' polarisation beyond it. It lowers the electron's energy by 0.10 eV and deepens its level by 0.20 eV, but those parts depend on the supercell, and only the totals belong to the crystal. The correction uses a high-frequency permittivity of 6.2 to 6.3 by axis, and a static permittivity of 9.3 to 10.2 by axis."]}, "run_times": {"this_property": ["Our DFT code, r²SCAN single point (7 atoms, 4×4×4 k-mesh): 13 s on 4 vCPUs (AMD EPYC).", "Our DFT code, r²SCAN single point (7 atoms, 294 k-points): 16 s on 16 vCPUs (AMD EPYC).", "Our DFT code, r²SCAN single point with band energies (7 atoms, 4×4×4 k-mesh, bands at 202 k-points): 14 s on 16 vCPUs (AMD EPYC).", "Our DFT code, r²SCAN single point with band energies (7 atoms, 4×4×4 k-mesh, bands at 7 k-points): 12 s on 4 vCPUs (AMD EPYC).", "Our DFT code, r²SCAN DFPT Γ-point phonons, permittivity and Born charges with their ground state (7 atoms, 96 k-points, 294-point k-mesh for the density and further k-points of its own for the field's response): 85 s on 16 vCPUs (AMD EPYC).", "pydefect, finite-size charge corrections, 4 runs: 2 to 3 s each on 4 vCPUs (Intel Xeon), summing to 11 s."]}}